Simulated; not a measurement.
{"fragment": "Ni(CH3C(CH2)CH3)(tmeda)Cl", "formula": "NiC10H24N2Cl", "abbreviations": {"tmeda": "tetramethylethylenediamine, C6H16N2"}, "face": "NiAl(100)", "about": "Part of a network of reactions for the thermal atomic layer deposition of NiAl on itself. The slab was cut from the crystal at rev-vdW-DF2's lattice (a = 2.881 Å), and is 8.6 Å thick, with its lowest 57% of atoms held and Al outermost. In rev-vdW-DF2 its surface energy is 26% above that of the lowest face that was tried, (110), at chemical potentials midway between those of the film's equilibria with its two neighbouring solids. In rev-vdW-DF2's tests of this slab with Cl, CO and an adatom, a finer k-mesh than the energies' moved an energy of adsorption by up to 0.02 eV (1.4%), a wider cell (where the site was the same) by 0.007 eV (0.4%), and more held layers by 0.03 eV (1.9%), where the percentages are of those energies' mean size.", "method": "Plane-wave PAW DFT. rev-vdW-DF2 made the structures and vibrations, from starts that learned potentials proposed, and r²SCAN+rVV10, optB88-vdW and RPBE are single points on those structures. optB88-vdW is close kin to rev-vdW-DF2, so their agreement shows little, and RPBE has no dispersion, so it binds large fragments too weakly. A star marks what is adsorbed. Each fragment is alone in its cell on a clean face, where a film that grows is crowded and rough. Energies are electronic, with no zero-point energy unless they say so. The slab is Al72Ni54, with its lowest 72 atoms held, in a cell of 1.49 nm² by 30 Å, with a dipole correction. Its k-mesh is 2×2 shifted for structures and 3×3 shifted for energies, which are extrapolated from a Gaussian smearing of 0.2 eV. Each energy had a search for lower electronic states. rev-vdW-DF2's also tested for a magnet, and the other methods have spin only where it found one. Free molecules and solids were relaxed in rev-vdW-DF2 too, in cells and meshes of their own, and each method has one cutoff for them and the slab. Atoms count as bonded within 1.22 times the sum of their covalent radii plus 0.1 Å, and hollows of different stacking aren't told apart. Wavenumbers are with the slab held still, so by the reduced mass the stretch of a bond to one of its atoms is too low, by up to about half where that atom is much the lighter.", "search": "The learned potential PET-MAD relaxed 112 starts, which were made by docking it at random sites. It then tried 96 changes to the lowest. Another learned potential relaxed 144 more starts. DFT relaxed 2 of the proposed structures.", "known_errors": ["Against 9 binding energies of H, O and small molecules on Ru, Rh and Ir, derived from measurements, the mean absolute error was 0.33 eV (29% of the mean size) in rev-vdW-DF2, 0.49 (43%) in r²SCAN+rVV10, 0.33 (29%) in optB88-vdW and 0.29 (25%) in RPBE. In rev-vdW-DF2, all of them were too strong. RPBE's error is mostly that of NH₃ and two alkanes, which it binds too weakly or not at all. In rev-vdW-DF2, 7 differences between them of over 0.2 eV (0.61 on average) were 25% off, and 100% had the right sign. So rev-vdW-DF2 missed our pass mark (0.2 eV and 25%, with differences under 50% off and 85% right in sign). Trends between faces are barely tested. No measured case had a halogen, a precursor or a large ligand, or was on Mo or a compound.", "In all 26 whole reactions that were checked against tabulated enthalpies (of metal halides, carbonyls and RuO₄), all four methods put the way from the gaseous precursor to the film too far uphill, by a mean 1.6 to 1.9 eV a molecule (47% to 57% of the mean size). Their spread doesn't show this error, and how it's shared among the steps is unknown.", "A random 75 early fragments were searched again, about three times as hard and from another seed. In rev-vdW-DF2 that found a state over 0.1 eV lower (3% of a mean formation energy) in 6 of them, by at most 0.8 eV. The larger ones among them had had about 50 to 65 starts on PET-MAD, where later ones have 112."], "first_starts_that_became_something_else_on_PET-MAD": {"Ni(CH3C(CH2)CH3)(tmeda)* + Cl*": 46, "Ni(CH3C(CH2)CH3)* + tmeda* + Cl*": 10, "Ni(tmeda)* + CH3C(CH2)CH3* + Cl*": 6, "Ni(CH3C(CH2)CH3)Cl* + tmeda*": 5, "others": 4}, "run_times": ["a search for a fragment's poses with the learned potential PET-MAD (164 atoms): 2,038 s on 16 vCPUs (AMD EPYC).", "relaxations with a learned potential, and not DFT (164 atoms): 44 s on one shared H100.", "rev-vdW-DF2 relaxation of a slab, 3 runs (126 to 164 atoms): 69 to 830 s each on 16 vCPUs (AMD EPYC, Intel Xeon).", "rev-vdW-DF2 single point on a slab, with a search for lower electronic states, 2 runs (126 atoms): 56 to 1,028 s each on 16 vCPUs (Intel Xeon).", "r²SCAN+rVV10 single point on a slab, with a search for lower electronic states (126 atoms): 351 s on 16 vCPUs (AMD EPYC).", "optB88-vdW single point on a slab, with a search for lower electronic states (126 atoms): 435 s on 16 vCPUs (Intel Xeon).", "RPBE single point on a slab, with a search for lower electronic states (126 atoms): 76 s on 16 vCPUs (AMD EPYC)."]}